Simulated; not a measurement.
{"formula": "ZrCoAl", "space_group": "Pnma", "property": "plasma frequency and Fermi velocity", "method": {"name": "r²SCAN", "program": "The DFT code and BoltzTraP2 26.3.1", "known_error": "In our tests on 28 metals, its plasma frequencies missed the measured ones by 13% in the median and were mostly too high, most of all in the magnets Fe and FeSn, at 1.7 and 2.6 times the measured."}, "notes": ["BoltzTraP2 interpolated the bands from 1248 irreducible k-points. The sums over the Fermi surface are at 300 K, without spin–orbit coupling. The plasma frequency is Drude's, unscreened. All electrons are taken to have one mean free path λ, which isn't calculated. Correlations that make electrons heavier are left out.", "The remaining notes are on the crystal's structure and ground state.", "r²SCAN puts the magnetic metals Cr, Fe and Co too low in energy beside many of their compounds, so one that has been made can seem unstable, most of all where that element is among its competing phases."], "values": {"plasma_frequency_eV": 3.14, "rms_fermi_velocity_1e5_m_per_s": 3.01, "resistivity_times_mean_free_path_1e-16_ohm_m2": 16.2, "lowest_plasma_frequency_eV": 2.51, "highest_plasma_frequency_eV": 3.56, "resistivity_times_mean_free_path_along_best_axis_1e-16_ohm_m2": 13.0, "resistivity_times_mean_free_path_along_worst_axis_1e-16_ohm_m2": 22.0}, "structure": {"cell": {"a": 6.229, "b": 4.078, "c": 7.368}, "sites": [["Zr", "4c", 0.029, 0.25, 0.1759], ["Co", "4c", 0.2478, 0.25, 0.8847], ["Al", "4c", 0.1393, 0.25, 0.5606]], "relaxed_in": "r²SCAN", "starting_structure": "a calculated one from the Open Quantum Materials Database"}, "ground_state": {"method": "r²SCAN", "program": "dft", "energy_above_hull_meV_per_atom": 43, "magnetic_order": "none"}, "notes_on_the_results": {"notes": ["The plasma frequency is 3.56 eV along b, 3.26 along a and 2.51 along c, with a root mean square of 3.14. On their own k-mesh, these sums have 0.65 states per eV and atom at the Fermi level.", "The resistivity times λ is 13.0 × 10⁻¹⁶ Ω m² along b, 15.8 along a and 22.0 along c, with a harmonic mean of 16.2.", "The remaining notes are on the crystal's structure and ground state.", "Another structure of this formula, one built by analogy with a form of ZrCoGa, in space group P-62m, lies 32 meV per atom below the crystal."]}, "run_times": {"this_property": ["r²SCAN single point with band energies, 7 runs (12 atoms, 240 k-points): from 9 s (bands at 81 k-points) to 29 s (bands at 1,248 k-points) on 16 vCPUs (AMD EPYC), summing to 1.9 min.", "BoltzTraP2, band interpolation and Boltzmann transport, 4 runs (12 atoms, 8 bands): from 3 s (81 irreducible k-points) to 10 s (1,248 irreducible k-points) on 4 vCPUs (AMD EPYC), summing to 20 s.", "Together these used 32 vCPU-minutes."]}}